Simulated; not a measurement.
{"formula": "La3Mg2Rh3", "space_group": "P6_3/mcm", "property": "relaxed structure and formation energy", "method": {"name": "r²SCAN", "program": "dft", "known_error": "On alloys and other crystals with few anions or none in our tests, it missed measured formation enthalpies by 0.05 eV per atom and volumes by 1.5% on average. Its competing phases and elements may have used any of our builds. Put on one zero, their energies agreed within 0.13 meV per atom in nine of ten, but about one magnetic run in fifty ended in another state."}, "notes": ["A learned potential took the relaxation's first steps, and DFT finished it. No distortion of lower symmetry was looked for, except any that an order of spins or orbitals brings, so the crystal may be unstable against one.", "The hull is built from a list of measured and predicted phases of these elements, in the same method. Most of those were relaxed by a learned potential and then loosely by DFT, which in a few left the potential's cell as it was.", "In our tests the cohesive energies of 22 transition metals missed by 0.4 eV per atom on average, and a compound carries its elements' errors in proportion.", "The states at the Fermi level are averaged over about 0.1 eV.", "The formation energy is relative to double hcp La, hcp Mg and fcc Rh.", "Our list of phases has no other structure of this formula, so none was compared."], "caution": "Some of these results are doubtful; see the notes after them.", "structure": {"cell": {"a": 8.382, "c": 5.963}, "sites": [["La", "6g", 0.27, 0, 0.25], ["Mg", "4d", "1/3", "2/3", 0], ["Rh", "6g", 0.6035, 0, 0.25]], "relaxed_in": "r²SCAN", "before_relaxation": {"source": "a calculated one from the Alexandria database", "space_group": "P6_3/mcm", "cell": {"a": 8.422, "c": 5.965}, "sites": [["La", "6g", 0.2702, 0, 0.25], ["Mg", "4d", "1/3", "2/3", 0], ["Rh", "6g", 0.6066, 0, 0.25]]}}, "values": {"formation_energy_eV_per_atom": -0.599, "energy_above_hull_meV_per_atom": 69, "cohesive_energy_eV_per_atom": 4.54, "band_gap_eV": 0.0, "states_at_fermi_level_per_eV_per_atom": 0.58, "unenhanced_sommerfeld_coefficient_mJ_per_K2_per_mol_of_atoms": 1.36, "density_g_per_cm3": 7.08, "volume_Å3_per_atom": 22.68, "magnetic_order": "ferromagnetic", "kind_of_order_is_decided_in_this_method": false, "net_moment_μB_per_formula_unit": 0.62, "dimensions_of_bonding": 3, "is_polar": false, "nearest_neighbours_Å": {"La–Rh": 2.8, "Mg–Rh": 2.97}, "neighbours": {"La": "5 Rh (1 at 2.80, 2 at 2.94 and 2 at 3.16 Å), 4 Mg at 3.43 Å and 6 La (4 at 3.74 and 2 at 3.92 Å)", "Mg": "6 Rh at 2.97 Å, 2 Mg at 2.98 Å and 6 La at 3.43 Å", "Rh": "5 La (1 at 2.80, 2 at 2.94 and 2 at 3.16 Å) and 4 Mg at 2.97 Å"}, "shortest_distances_of_other_pairs_Å": {"Rh–Rh": 3.45}, "lowest_mixture_of_other_formulas": [{"formula": "LaMgRh", "space_group": "Pnma", "share_of_atoms": 0.75, "formation_energy_eV_per_atom": -0.62, "structure_is_from": "the Materials Project"}, {"formula": "LaRh", "space_group": "P6_3/mmc", "share_of_atoms": 0.25, "formation_energy_eV_per_atom": -0.812, "structure_is_from": "Alexandria"}], "energy_above_that_mixture_meV_per_atom": 69}, "notes_on_the_results": {"notes": ["The magnetic order is undecided, since a rougher run with opposed spins, which are slight within the atomic spheres, ended near or below parallel spins and wasn't followed up. DFT often gives a metal weak moments that the real one lacks, so this one's may not be real."]}, "run_times": {"relaxation_and_ground_state": ["The learned potential PET-MAD, first guess at the structure, which DFT may not use (16 atoms): 12 s on 4 vCPUs (Intel Xeon).", "r²SCAN single point, 6 runs (16 atoms): from 16 s (150 k-points, light settings) to 80 s (150 k-points, spin-polarised, light settings) on 4 vCPUs (Intel Xeon), summing to 4.7 min.", "r²SCAN single point, 6 runs (spin-polarised): from 24 s (16 atoms, 6×6×6 k-mesh, light settings) to 3.2 min (16 atoms, 150 k-points, light settings) on 16 vCPUs, summing to 7.1 min.", "r²SCAN relaxation (16 atoms, 175 k-points, spin-polarised, 8 steps): 40 s on 16 vCPUs (Intel Xeon).", "r²SCAN single point with band energies (16 atoms, 324 k-points, bands at 78 k-points, spin-polarised): 38 s on 16 vCPUs (Intel Xeon).", "Together these used 2.6 vCPU-hours."]}}